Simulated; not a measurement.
{"formula": "ThOSe", "space_group": "P4/nmm", "property": "the gap and the moments in a hybrid functional", "method": {"name": "a hybrid functional, starting from the crystal as relaxed in r²SCAN", "program": "dft", "settings": {"hybrid": "B3LYP"}, "run_in": "B3LYP", "as_run": ["The DFT code calculated the crystal as relaxed in r²SCAN, with no atom moved, in B3LYP, which has 20% exact exchange at every range, with parameters fitted to molecules."], "in_general": "Bands and any moments are made self-consistent in the hybrid from the ground state's magnetic order, with atoms held and without spin–orbit coupling. The less a crystal screens, the more exact exchange it needs. In our tests against 125 nonmagnetic solids' measured gaps, HSE06 was mostly nearer where PBE0 gave under 5 eV, which averaged 0.5 too wide. PBE0 was nearer above. Beyond 6.5 eV both fell short. The DFT code gives the levels and the moments, and our own scripts find the band edges among them."}, "notes": ["The DFT code calculated the crystal as relaxed in r²SCAN, with no atom moved, in B3LYP, which has 20% exact exchange at every range, with parameters fitted to molecules."], "structure": {"origin_choice": 2, "cell": {"a": 4.038, "c": 7.071}, "sites": [["Th", "2c", 0.25, 0.25, 0.1876], ["O", "2a", 0.75, 0.25, 0], ["Se", "2c", 0.25, 0.25, 0.6384]], "relaxed_in": "r²SCAN", "starting_structure": "a measured one from the Crystallography Open Database"}, "values": {"band_gap_by_B3LYP_in_eV": 2.18}, "notes_on_the_results": {"notes": ["Band gap (B3LYP): 2.18 eV, direct, at Γ. r²SCAN's own gap is 1.23 eV, and direct."]}, "run_times": {"this_calculation": ["B3LYP single point (6 atoms, 128 k-points): 10 s on 16 vCPUs (AMD EPYC)."]}}